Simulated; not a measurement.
{"formula": "C11H14N2O5", "space_group": "P2_1", "property": "Bader charges", "method": {"name": "r²SCAN+rVV10, with Bader's analysis of the density", "program": "our DFT code", "known_error": "In our tests on over 100 crystals, our DFT code's and VASP's mean charges of an element differed by 0.01 e in the median, and by about 0.3 e at most, in perchlorates, where our DFT code's match a calculation with all the electrons."}, "notes": ["Sites are numbered by element in the order of the structure's list, and are given only where an element's atoms differ by 0.05 e or more.", "A Bader charge is not an oxidation state: in a salt it's usually smaller, and in an alloy it also counts how the atoms share the space.", "Our own script averages the atoms' charges, and gives any maximum of the density on a bond between two like atoms of a non-metal or metalloid to those atoms.", "The remaining notes are on the crystal's structure and ground state.", "In a crystal of molecules, the gap in r²SCAN+rVV10 was typically 35 to 45% narrower than by G₀W₀ in our tests."], "structure": {"cell": {"a": 7.117, "b": 5.249, "c": 15.113, "beta": 90.55}, "sites": [["C", "2a", -0.0046, 0, 0.0929], ["C", "2a", 0.1906, 0.9374, 0.2656], ["C", "2a", 0.2024, 0.9671, 0.1161], ["C", "2a", 0.2138, 0.93, 0.4326], ["C", "2a", 0.2473, 0.6765, 0.2293], ["C", "2a", 0.2472, 0.9702, 0.7094], ["C", "2a", 0.313, 0.989, 0.3466], ["C", "2a", 0.3338, 0.0596, 0.0452], ["C", "2a", 0.361, 0.3349, 0.6212], ["C", "2a", 0.4224, 0.9729, 0.7572], ["C", "2a", 0.4444, 0.6437, 0.2655], ["H", "2a", 0.0384, 0.7027, 0.9081], ["H", "2a", 0.0361, 0.417, 0.9715], ["H", "2a", 0.0416, 0.9593, 0.2794], ["H", "2a", 0.0927, 0.4086, 0.8576], ["H", "2a", 0.1022, 0.0718, 0.4406], ["H", "2a", 0.1023, 0.1631, 0.6105], ["H", "2a", 0.1573, 0.5194, 0.2499], ["H", "2a", 0.1918, 0.5832, 0.4783], ["H", "2a", 0.3124, 0.9458, 0.488], ["H", "2a", 0.3042, 0.9642, -0.0175], ["H", "2a", 0.316, 0.2645, 0.0366], ["H", "2a", 0.3611, 0.1865, 0.348], ["H", "2a", 0.4488, 0.832, 0.8078], ["H", "2a", 0.4787, 0.0198, 0.065], ["O", "2a", 0.1182, 0.8187, 0.7202], ["O", "2a", 0.1345, 0.681, 0.4299], ["O", "2a", 0.2406, 0.7019, 0.1357], ["O", "2a", 0.2471, 0.0993, 0.1954], ["O", "2a", 0.339, 0.4941, 0.5621], ["N", "2a", 0.2286, 0.1601, 0.6445], ["N", "2a", 0.4743, 0.8197, 0.3311]], "relaxed_in": "r²SCAN+rVV10", "starting_structure": "a measured one from the Crystallography Open Database"}, "values": {"mean_charges_e": {"C": 0.6, "H": 0.13, "O": -1.18, "N": -1.32}, "charges_of_unlike_sites_e": {"C1": -0.02, "C2": 0.5, "C3": 0.97, "C4": 0.51, "C5": 0.53, "C6": 1.42, "C7": 0.34, "C8": -0.01, "C9": 2.0, "C10": 0.04, "C11": 0.38, "H1": 0.03, "H2": 0.03, "H3": 0.09, "H4": 0.02, "H5": 0.04, "H6": 0.53, "H7": 0.14, "H8": 0.64, "H9": 0.06, "H10": 0.02, "H11": 0.05, "H12": 0.08, "H13": 0.11, "H14": 0.02, "O1": -1.23, "O2": -1.2, "O3": -1.08, "O4": -1.11, "O5": -1.26}, "mean_basin_volumes_Å3": {"C": 7.5, "H": 6.0, "O": 16.3, "N": 12.6}}, "ground_state": {"method": "r²SCAN+rVV10", "program": "our DFT code", "energy_above_hull_meV_per_atom": 192, "magnetic_order": "none"}, "notes_on_the_results": {"notes": ["The basins leave out 3% of the cell, where the density is under 0.001 electrons per bohr³.", "The remaining notes are on the crystal's structure and ground state.", "Its volume ends 7% smaller than in the measured structure from which it began. The calculation leaves out thermal and zero-point expansion."]}, "run_times": {"this_property": ["Our DFT code, r²SCAN+rVV10 single point with Bader charges (64 atoms, 72 k-points): 54 s on 16 vCPUs (Intel Xeon)."]}}